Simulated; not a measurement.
{"formula": "Ca2SnO4", "space_group": "Cmce", "property": "phonon spectrum", "method": {"name": "harmonic phonons by finite displacements in r²SCAN", "program": "Our DFT code for the forces and phonopy 4.13 for the interpolation, with our own scripts for the force constants and sums", "known_error": "In our tests of r²SCAN, 11 of 136 crystals with a measured structure had an imaginary mode, and in 7 crystals whose lowest mode was at 20i to 73i cm⁻¹, VASP's lay within 9 cm⁻¹ of it."}, "notes": ["The force constants are from frozen waves at 6 distinct wavevectors, on a superlattice that is at least 11 Å across.", "The LO–TO splitting is from Born charges and ε∞ found by perturbation theory in our DFT code with r²SCAN.", "The zone's boundary is listed only where a wave doubles the cell.", "The dispersion's lines are in the reciprocal axes of the conventional cell, and run from Γ up to the wave that doubles the primitive cell. A point with * is interpolated, which is least sure for the lowest branches, and can make a real mode imaginary. At ζ = 0 the longitudinal modes have their shift for that direction.", "A negative frequency is an imaginary one.", "Wavevectors q are in the reciprocal axes of the conventional cell. After ≡ comes the shortest equivalent one.", "The values leave out spin–orbit coupling.", "The remaining notes are on the crystal's structure and ground state.", "The gap in r²SCAN is typically 20 to 30% too narrow, by our tests."], "caution": "Some of these results are doubtful; see the notes after them.", "values": {"has_imaginary_modes": true, "most_imaginary_frequency_cm-1": -141, "most_imaginary_at": "q = (1, 0, 0) ≡ (0, 1, 0)", "highest_frequency_cm-1": 754, "optical_frequencies_at_gamma_cm-1": [-129, -92, -44, -32, 142, 149, 164, 177, 190, 198, 205, 209, 224, 229, 231, 247, 254, 256, 264, 306, 307, 324, 332, 339, 363, 364, 370, 377, 410, 428, 434, 528, 554, 580, 592, 601, 637, 678, 754], "frequencies_at_zone_boundary_cm-1": {"q = (1, 0, 0) ≡ (0, 1, 0)": [-141, -79, -53, 78, 82, 82, 138, 139, 156, 161, 161, 176, 177, 211, 225, 226, 238, 244, 249, 251, 257, 265, 286, 305, 313, 316, 352, 361, 374, 390, 392, 412, 439, 451, 532, 554, 577, 633, 637, 678, 690, 754], "q = (1, 0, 1/2) ≡ (0, 1, 1/2)": [-99, -99, -44, -44, 82, 82, 144, 144, 156, 156, 171, 171, 188, 188, 199, 199, 228, 228, 253, 253, 277, 277, 306, 306, 315, 315, 331, 331, 378, 378, 407, 407, 471, 471, 573, 573, 601, 601, 602, 602, 750, 750], "q = (0, 0, 1/2)": [-88, -88, -59, -59, 92, 92, 121, 121, 127, 127, 139, 139, 183, 183, 217, 217, 239, 239, 260, 260, 291, 291, 296, 296, 323, 323, 345, 345, 379, 379, 410, 410, 489, 489, 562, 562, 591, 591, 601, 601, 752, 752], "q = (1/2, 1/2, 0)": [50, 50, 88, 88, 109, 109, 133, 133, 154, 154, 181, 181, 194, 194, 226, 226, 255, 255, 274, 274, 278, 278, 292, 292, 304, 304, 363, 363, 377, 377, 403, 403, 429, 429, 551, 551, 598, 598, 628, 628, 741, 741], "q = (1/2, 1/2, 1/2)": [78, 78, 116, 116, 117, 117, 132, 132, 140, 140, 160, 160, 171, 171, 212, 212, 238, 238, 249, 249, 286, 286, 293, 293, 334, 334, 337, 337, 377, 377, 430, 430, 449, 449, 542, 542, 597, 597, 658, 658, 724, 724]}, "dispersion_cm-1": {"(ζ, 0, 0)": {"ζ = 0": [-129, -44, -32, 0, 0, 0, 142, 149, 154, 164, 177, 190, 198, 205, 209, 224, 229, 231, 247, 254, 256, 306, 307, 324, 332, 339, 363, 364, 370, 377, 408, 410, 428, 434, 528, 554, 580, 592, 601, 678, 714, 754], "ζ = 1/2*": [34, 66, 81, 86, 95, 123, 137, 144, 152, 155, 164, 177, 178, 215, 227, 237, 246, 266, 268, 269, 274, 281, 290, 298, 299, 319, 359, 360, 370, 380, 403, 416, 420, 426, 557, 559, 583, 601, 628, 628, 740, 741], "ζ = 1": [-141, -79, -53, 78, 82, 82, 138, 139, 156, 161, 161, 176, 177, 211, 225, 226, 238, 244, 249, 251, 257, 265, 286, 305, 313, 316, 352, 361, 374, 390, 392, 412, 439, 451, 532, 554, 577, 633, 637, 678, 690, 754]}, "(0, ζ, 0)": {"ζ = 0": [-129, -92, -44, -32, 0, 0, 0, 142, 149, 164, 177, 198, 200, 205, 209, 224, 229, 247, 254, 256, 261, 264, 306, 307, 326, 332, 339, 363, 364, 377, 410, 428, 434, 444, 528, 554, 580, 601, 637, 678, 714, 754], "ζ = 1/2*": [-136, -74, -69, 52, 53, 53, 91, 154, 158, 161, 179, 181, 190, 206, 211, 216, 226, 234, 247, 265, 267, 272, 305, 308, 310, 321, 345, 361, 374, 376, 398, 431, 436, 448, 524, 554, 582, 615, 637, 678, 704, 754], "ζ = 1": [-141, -79, -53, 78, 82, 82, 138, 139, 156, 161, 161, 176, 177, 211, 225, 226, 238, 244, 249, 251, 257, 265, 286, 305, 313, 316, 352, 361, 374, 390, 392, 412, 439, 451, 532, 554, 577, 633, 637, 678, 690, 754]}, "(0, 0, ζ)": {"ζ = 0": [-129, -92, -44, -32, 0, 0, 0, 147, 149, 164, 177, 190, 200, 205, 209, 224, 229, 231, 247, 254, 256, 264, 306, 324, 332, 334, 339, 363, 370, 377, 410, 428, 434, 519, 528, 554, 583, 592, 601, 637, 745, 754], "ζ = 1/4*": [-106, -95, -58, -35, 54, 60, 102, 125, 142, 155, 155, 171, 172, 178, 198, 228, 236, 252, 253, 266, 270, 293, 293, 316, 316, 327, 341, 355, 368, 388, 411, 411, 460, 511, 540, 569, 579, 591, 595, 627, 748, 753], "ζ = 1/2": [-88, -88, -59, -59, 92, 92, 121, 121, 127, 127, 139, 139, 183, 183, 217, 217, 239, 239, 260, 260, 291, 291, 296, 296, 323, 323, 345, 345, 379, 379, 410, 410, 489, 489, 562, 562, 591, 591, 601, 601, 752, 752]}}, "density_of_states": {"bin_width_cm-1": 40, "percent_of_modes": [1, 4, 6, 9, 9, 8, 8, 10, 7, 6, 5, 3, 0, 3, 6, 4, 2, 0, 5], "percent_imaginary": 3.8}, "mean_frequency_cm-1": null, "zero_point_energy_meV_per_atom": null, "vibrational_entropy_J_per_K_mol_atoms": null, "isochoric_heat_capacity_J_per_K_mol_atoms": null}, "structure": {"cell": {"a": 5.608, "b": 11.781, "c": 5.741}, "sites": [["Ca", "8f", 0, 0.1518, 0.4886], ["Sn", "4a", 0, 0, 0], ["O", "8e", 0.25, 0.4616, 0.25], ["O", "8f", 0, 0.1674, 0.0916]], "relaxed_in": "r²SCAN", "starting_structure": "a guess, made by putting other elements into another crystal's structure, and relaxing or resizing it with learned potentials"}, "ground_state": {"method": "r²SCAN", "program": "our DFT code", "energy_above_hull_meV_per_atom": 79, "magnetic_order": "none"}, "notes_on_the_results": {"notes": ["There are imaginary modes at 4 of the 6 wavevectors that were calculated. The lowest calculated mode is 141i cm⁻¹ at the zone-boundary point q = (1, 0, 0) ≡ (0, 1, 0). It has 58% of its kinetic energy on O and 42% on Ca, and moves the atoms mostly along a. O moves furthest. So the crystal would distort at 0 K, unless zero-point motion prevents it. Heat can make such a structure stable, which harmonic phonons can't show.", "The optical frequencies at Γ are without the shift of the longitudinal modes, which takes none above the highest.", "The sums over the modes don't count as values, since they need every mode to be real. With every imaginary mode, which is 3.8% of all, taken as a real one of the same size, the sums over the zone give a mean frequency of 313 cm⁻¹, a zero-point energy of 58.3 meV per atom, and at 298 K an entropy of 22.9 and a heat capacity of 20.1 J/(K·mol of atoms). The lowest gap in the spectrum runs from 678 to 690 cm⁻¹.", "The remaining notes are on the crystal's structure and ground state.", "The crystal lies 79 meV per atom above another structure of this formula, a measured one (COD 1529022) in space group Pbam."]}, "run_times": {"this_property": ["Our DFT code, r²SCAN single point, 62 runs: from 10 s (14 atoms, 48 k-points) to 42 s (28 atoms, 24 k-points) on 4 vCPUs, summing to 23 min.", "Our DFT code, r²SCAN DFPT permittivity and Born charges with their ground state (14 atoms, 48 k-points, further k-points of its own for the field's response): 13 s on 16 vCPUs (AMD EPYC).", "phonopy, phonon spectrum and thermal properties from given force constants (14 atoms): 9 s on 4 vCPUs (Intel Xeon).", "phonopy, phonon density of states from given force constants (14 atoms): 4 s on 4 vCPUs (Intel Xeon).", "phonopy, phonon dispersion from given force constants (14 atoms): 1 s on 4 vCPUs (Intel Xeon).", "Together these used 98 vCPU-minutes."]}}